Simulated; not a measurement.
{"formula": "Ba8Rh3Ag2", "space_group": "C2/m", "property": "Bader charges", "method": {"name": "r²SCAN, with Bader's analysis of the density", "program": "our DFT code", "known_error": "In our tests on over 100 crystals, our DFT code's and VASP's mean charges of an element differed by 0.01 e in the median, and by about 0.3 e at most, in perchlorates, where our DFT code's match a calculation with all the electrons."}, "notes": ["Sites are numbered by element in the order of the structure's list, and are given only where an element's atoms differ by 0.05 e or more.", "A Bader charge is not an oxidation state: in a salt it's usually smaller, and in an alloy it also counts how the atoms share the space.", "Our own script averages the atoms' charges, and gives any maximum of the density on a bond between two like atoms of a non-metal or metalloid to those atoms.", "Electrons between the atoms, as in an electride, count as an atom's unless the density has a maximum there.", "The remaining notes are on the crystal's structure and ground state.", "r²SCAN can give a metal moments that are too large, or that the real one lacks, and can choose the wrong order."], "caution": "The crystal's structure or ground state is in some doubt; see the notes after the results.", "structure": {"cell": {"a": 15.309, "b": 9.145, "c": 7.772, "beta": 90.92}, "sites": [["Ba", "4i", 0.1076, 0, 0.3319], ["Ba", "4i", 0.3884, 0, 0.6396], ["Ba", "8j", 0.1105, 0.2392, 0.8301], ["Rh", "2a", 0, 0, 0], ["Rh", "4h", 0, 0.261, 0.5], ["Ag", "4i", 0.255, 0, 0.9999]], "relaxed_in": "r²SCAN", "starting_structure": "a calculated one from the Alexandria database"}, "values": {"mean_charges_e": {"Ba": 0.96, "Rh": -1.74, "Ag": -1.19}, "charges_of_unlike_sites_e": {"Ba1": 0.97, "Ba2": 0.91, "Ba3": 0.99, "Rh1": -1.62, "Rh2": -1.8}, "mean_basin_volumes_Å3": {"Ba": 39.3, "Rh": 41.8, "Ag": 50.3}, "electrons_outside_the_atoms_per_formula_unit": 0.11}, "ground_state": {"method": "r²SCAN", "program": "our DFT code", "energy_above_hull_meV_per_atom": 46, "magnetic_order": "ferromagnetic", "kind_of_order_is_decided_in_this_method": false}, "notes_on_the_results": {"notes": ["The density has maxima away from the nuclei, whose 0.11 electrons per formula unit belong to no atom.", "The remaining notes are on the crystal's structure and ground state.", "The magnetic order is undecided, since no order with opposed spins was tried."]}, "run_times": {"this_property": ["Our DFT code, r²SCAN single point with Bader charges (13 atoms, 192 k-points, spin-polarised): 1.9 min on 16 vCPUs (AMD EPYC)."]}}